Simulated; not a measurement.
{"formula": "LiCoO2", "space_group": "R-3m", "property": "the elastic constants, and the bulk, shear and Young's moduli", "method": {"name": "small strains, starting from the crystal as relaxed in rev-vdW-DF2", "program": "VASP 6.6.1", "run_in": "rev-vdW-DF2", "as_run": ["VASP strained the relaxed crystal, in rev-vdW-DF2."], "by_quantity": ["bulk modulus: rev-vdW-DF2, Hill's mean"], "in_general": "The cell is strained slightly along each independent direction, its atoms are relaxed, and the elastic constants are read from the stresses, in the ground state's own method and magnetic order. The moduli are Hill's means for a dense polycrystal at 0 K. They say how a perfect crystal gives at first, and nothing of when it yields or breaks. Our DFT code, VASP or ABINIT gives the forces and stresses, and our own scripts fit the constants to them. Outside our DFT code they also relax the atoms, and they correct VASP's stress for its cutoff."}, "notes": ["VASP strained the relaxed crystal, in rev-vdW-DF2."], "values": {"bulk_modulus_in_GPa": 154, "shear_modulus_in_GPa": 91, "Young's_modulus_in_GPa": 228}, "structure": {"cell": {"a": 2.833, "c": 13.895}, "sites": [["Li", "3a", 0, 0, 0], ["Co", "3b", 0, 0, 0.5], ["O", "6c", 0, 0, 0.2396]], "relaxed_in": "rev-vdW-DF2", "starting_structure": "a measured one from the Crystallography Open Database"}, "notes_on_the_results": {"notes": ["Elastic constants in GPa (atoms relaxed under strains of about 1%, x along a and y in the plane of a and b): C₁₁ = 358, C₁₂ = 104, C₁₃ = 69.4, C₃₃ = 224, C₄₄ = 61.4, C₁₄ = −2.7.", "A polycrystal, by Hill's mean: bulk modulus 154 GPa, shear modulus 91.0 GPa, Young's modulus 228 GPa, Poisson's ratio 0.25."]}, "run_times": {"this_calculation": ["The learned potential PET-OMat, finite-difference Hessian to precondition DFT's relaxation, 4 runs (4 atoms): 8 to 9 s each on 4 vCPUs (AMD EPYC), summing to 33 s.", "VASP, rev-vdW-DF2 relaxation in a fixed cell for the elastic constants, 4 runs (4 atoms, 500 k-points, 3 steps): 61 to 82 s each on 16 vCPUs, summing to 4.8 min.", "Together these used 79 vCPU-minutes."]}}